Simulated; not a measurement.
{"formula": "Pu4ZrO10", "space_group": "R-3m", "property": "magnetic ground state among collinear orders", "method": {"name": "r²SCAN", "program": "dft", "known_error": "On compounds of Ce, Yb and the actinides in our tests, it told rightly whether a magnet has a net moment or is an antiferromagnet in 29 of 41, and gave moments to 30 of 43 that have no magnetic order."}, "notes": ["The moments are spins alone, and a site's is that within a sphere whose radius is about 0.4 of its atom's shortest bond.", "A label such as Pu1 counts that element's sites, in the structure's order.", "A partly filled 5f shell has several states in r²SCAN, and a calculation can end in one that is up to 0.1 eV per atom above the lowest, with another gap and another ranking of the magnetic orders.", "The moments on plutonium are the spins alone, without the orbital moment, which opposes the spin and is usually as large or larger. The real moments on plutonium, and their order, may be quite different, or they may vanish.", "r²SCAN puts the filled 5f levels of plutonium too high and the empty ones too low, so the real gap may be much wider than r²SCAN's, as it was by 1.5 to 2 eV in our tests of three dioxides."], "caution": "Some of these results are doubtful; see the notes after them.", "values": {"magnetic_order": "ferrimagnetic", "kind_of_order_is_decided_in_this_method": true, "net_moment_μB_per_formula_unit": 0.0, "site_moments_μB": {"Pu1": 3.63, "Pu2": -3.62}, "list_of_orders": [{"order": "spins opposed in none of the Pu1–Pu1 pairs at 3.86 Å, all of the Pu1–Pu2 pairs at 3.87 Å and all of the Pu2–Pu2 pairs at 6.31 Å", "energy_meV_per_magnetic_atom": -8.1}, {"order": "the ground state's order (spins opposed in none of the Pu1–Pu1 pairs at 3.86 Å, all of the Pu1–Pu2 pairs at 3.87 Å and none of the Pu2–Pu2 pairs at 6.31 Å)", "energy_meV_per_magnetic_atom": -8.0}, {"order": "spins opposed in all of the Pu1–Pu1 pairs at 3.86 Å, none of the Pu1–Pu2 pairs at 3.87 Å and all of the Pu2–Pu2 pairs at 6.31 Å", "energy_meV_per_magnetic_atom": -3.9}, {"order": "parallel spins", "energy_meV_per_magnetic_atom": 0}]}, "structure": {"cell": {"a": 3.773, "c": 46.433}, "sites": [["Pu", "6c", 0, 0, 0.201], ["Pu", "6c", 0, 0, 0.3971], ["Zr", "3a", 0, 0, 0], ["O", "6c", 0, 0, 0.0467], ["O", "6c", 0, 0, 0.1491], ["O", "6c", 0, 0, 0.253], ["O", "6c", 0, 0, 0.3472], ["O", "6c", 0, 0, 0.4491]], "relaxed_in": "r²SCAN", "starting_structure": "a calculated one from the Alexandria database"}, "ground_state": {"method": "r²SCAN", "program": "dft", "energy_above_hull_meV_per_atom": 29}, "notes_on_the_results": {"notes": ["By their coarse meshes of k-points, the list's energies can be several meV off.", "Its opposed Pu moments are equal, as in an antiferromagnet, and it counts as ferrimagnetic only because no symmetry relates their sites. Spins are parallel out to 3.77 Å, and opposed in all of the Pu1–Pu2 pairs at 3.86 Å and in none of the Pu1–Pu1 pairs at 5.40 Å.", "No state is clearly lower than this one, of those found from 18 collinear starts. The list's distances and energies, per Pu, are from rougher runs with fewer k-points, on the structure relaxed from parallel spins. With the two compared states relaxed and with the full k-points, this state lies 8.2 meV per Pu below parallel spins. The order that is lowest in the list has no final run to set against this one, so the pattern of the opposed spins is in doubt. The list leaves out further states, from −3.9 up.", "Its bands and formation energy have no values with spin–orbit coupling, since the further runs for that didn't find the crystal's gap again, even without the coupling.", "The sizes of their spin moments in μB with the coupling, and in brackets without it, are: Pu 3.50 (3.65)."]}}